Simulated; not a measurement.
{"formula": "VWSe2S2", "space_group": "P-6m2", "property": "lattice thermal conductivity", "of": {"temperature_K": 600}, "method": {"name": "the phonons' Boltzmann equation with three-phonon, four-phonon and isotope scattering but none by electrons or spins, and wave-like tunnelling between branches, on forces from r²SCAN+rVV10", "program": "The DFT code, phono3py 4.13 and FourPhonon 1.3, with our own scripts for the force constants", "known_error": "In our test of r²SCAN+rVV10 near 300 K on 14 crystals of layers or chains, and none of molecules, it was typically a factor of 1.4 from the measured value, and mostly too high. None of those was a metal or a magnet, or held hydrogen."}, "notes": ["The conductivity is a mean over directions, for the perfect lattice as it is at 0 K, whether or not that survives to this temperature.", "The force constants were fitted to the forces in 124 randomly displaced supercells, without the long-range forces of Born charges, which need a gap.", "Across weak bonds the value is the least sure: in three layered crystals, other random supercells moved it by 11 to 24%, and the ratio of the best direction to the worst by up to 37%.", "The forces are those of the ferromagnetic state that was calculated, at 0 K. Heat that the spins carry is left out, and so is their scattering of phonons. That scattering would lower the lattice's part, above all where the spins are disordered.", "The strongest bonds set the cubic forces' share, which says little of a loosely held atom.", "The carriers' medians are weighted by the heat that each mode carries, and that of the free path needn't be the product of the other two. These medians follow whichever modes still carry the heat, so more scattering can raise them.", "The carriers' speed along a direction is only its part that way, and the figures that name no direction are of the mean.", "Branches are counted from the lowest at each wavevector.", "The phonons' mesh has 2,205 wavevectors, and a listed mode's share of the heat is that of all its equivalent wavevectors together. The modes nearest Γ also stand for the longer waves that the mesh misses, so their shares, and those of the lowest frequencies, depend on the mesh.", "The grains' walls are taken to scatter every phonon. The values by axis within one grain include tunnelling.", "The crystal is taken as perfectly ordered, and any mixing of its elements on one kind of site, as in a solid solution, would usually lower the conductivity, and greatly if their masses differ widely.", "The heat capacity and the diffusivity too are the vibrations' alone.", "The supercells' electrons are smeared by 0.2 eV, which weakens any anomaly that comes from the Fermi surface.", "Wavevectors q are in the reciprocal axes of the conventional cell.", "The values leave out spin–orbit coupling.", "The remaining notes are on the crystal's structure and ground state.", "r²SCAN+rVV10 can choose the wrong magnetic order, or give one to a crystal that really has none."], "caution": "The crystal's structure or ground state is in some doubt; see the notes after the results.", "values": {"conductivity_W_per_m_K": 26, "conductivity_by_axis_W_per_m_K": {"a": 39, "b": 39, "c": 0.9}, "isotopically_pure_conductivity_W_per_m_K": 28, "conductivity_in_100_nm_grains_W_per_m_K": 14, "conductivity_by_axis_within_one_100_nm_grain_W_per_m_K": {"a": 21, "b": 21, "c": 0.48}, "frequency_below_which_heat_is_carried_in_100_nm_grains_cm-1": {"50%": 99, "90%": 145}, "percent_of_heat_by_the_lowest_three_branches_in_100_nm_grains": 41, "lattice_thermal_diffusivity_mm2_per_s": 13, "isochoric_heat_capacity_MJ_per_m3_K": 2.09, "heat_carriers": {"median_free_path_nm": 100, "median_speed_km_per_s": 2.7, "median_lifetime_ps": 23, "percent_of_heat_capacity_that_carries_half_the_heat": 4.4}, "heat_carriers_along_the_best_direction": {"median_speed_km_per_s": 2.4, "median_lifetime_ps": 23, "percent_of_heat_capacity_that_carries_half_the_heat": 2.7}, "heat_carriers_along_the_worst_direction": {"median_speed_km_per_s": 1.4, "median_lifetime_ps": 31, "percent_of_heat_capacity_that_carries_half_the_heat": 0.12}, "frequency_below_which_heat_is_carried_cm-1": {"50%": 91, "90%": 138}, "percent_of_heat_by_frequency_cm-1": {"0 to 40": 14, "40 to 60": 11, "60 to 80": 15, "80 to 100": 17, "100 to 120": 18, "120 to 140": 17, "140 to 160": 5, "over 160": 3}, "percent_of_heat_by_branch": {"1": 10, "2": 15, "3": 11, "4": 26, "5": 26, "6": 9, "7 to 18": 3}, "modes_that_carry_the_most_heat": [{"branch": 4, "at": "q = (1/21, 0, 1/5)", "equivalent_wavevectors": 12, "frequency_cm-1": 32, "speed_km_per_s": 5.2, "lifetime_ps": 65, "percent_of_heat": 2.1}, {"branch": 4, "at": "q = (1/21, 0, 0)", "equivalent_wavevectors": 6, "frequency_cm-1": 31, "speed_km_per_s": 5.4, "lifetime_ps": 81, "percent_of_heat": 1.6}, {"branch": 5, "at": "q = (2/21, 1/21, 2/5)", "equivalent_wavevectors": 24, "frequency_cm-1": 79, "speed_km_per_s": 4.6, "lifetime_ps": 24, "percent_of_heat": 1.3}, {"branch": 5, "at": "q = (2/21, 1/21, 1/5)", "equivalent_wavevectors": 24, "frequency_cm-1": 79, "speed_km_per_s": 4.7, "lifetime_ps": 22, "percent_of_heat": 1.2}, {"branch": 5, "at": "q = (1/7, 1/21, 2/5)", "equivalent_wavevectors": 24, "frequency_cm-1": 103, "speed_km_per_s": 4.0, "lifetime_ps": 29, "percent_of_heat": 1.1}, {"branch": 5, "at": "q = (1/7, 1/21, 1/5)", "equivalent_wavevectors": 24, "frequency_cm-1": 102, "speed_km_per_s": 4.0, "lifetime_ps": 26, "percent_of_heat": 1.0}, {"branch": 5, "at": "q = (1/21, 1/21, 1/5)", "equivalent_wavevectors": 12, "frequency_cm-1": 53, "speed_km_per_s": 5.1, "lifetime_ps": 32, "percent_of_heat": 1.0}, {"branch": 2, "at": "q = (1/21, 0, 1/5)", "equivalent_wavevectors": 12, "frequency_cm-1": 20, "speed_km_per_s": 3.1, "lifetime_ps": 70, "percent_of_heat": 0.8}], "heat_capacity_weighted_anharmonic_linewidth_percent_of_frequency": 1.0, "cubic_forces_at_classical_thermal_displacements_percent_of_harmonic": 19, "four_phonon_percent_of_heat_carrying_phonons_scattering": 8, "tunnelling_percent_of_conductivity": 0}, "structure": {"cell": {"a": 3.238, "c": 12.707}, "sites": [["V", "1a", 0, 0, 0], ["W", "1d", "1/3", "2/3", 0.5], ["Se", "2h", "1/3", "2/3", 0.1265], ["S", "2g", 0, 0, 0.3788]], "relaxed_in": "r²SCAN+rVV10", "starting_structure": "a calculated one, made by putting other elements into a structure from the Materials Project or the Crystallography Open Database and relaxing it with the learned potential PET-OMat"}, "ground_state": {"method": "r²SCAN+rVV10", "program": "dft", "energy_above_hull_meV_per_atom": 21, "magnetic_order": "ferromagnetic", "kind_of_order_is_decided_in_this_method": false}, "notes_on_the_results": {"notes": ["In r²SCAN+rVV10 the crystal has no gap, or one of under 0.1 eV. Heat that electrons carry, which is most of a good metal's, is left out, and so is their scattering of phonons. In our test, InAs, InSb and black phosphorus, whose calculated gaps are under 0.1 eV, came within 13% of their measured conductivities. Cu, TiC and θ-TaN came within 15% of the lattice's part in published calculations that have that scattering, but W was 4 times as high. Al was about 2 to 3.5 times as high as published even without it. TiN, HfN, TaC and NbC, which were checked for their high values, were 4 to 9 times as high as published lattice parts.", "The conductivity would be 15% higher without four-phonon scattering, and 29% lower in the relaxation-time approximation.", "Our own correction for the longest sound waves, which phono3py's mesh samples poorly, gives 3% of the conductivity.", "By the fitted force constants, the lowest optical mode at Γ is 24 cm⁻¹, moving the atoms mostly perpendicular to c, with 41% of its kinetic energy on Se, 34% on W, 13% on V and 12% on S; and the lowest mode of the waves that double the cell, at A, is 16 cm⁻¹, moving the atoms mostly perpendicular to c, with 74% of its kinetic energy on W and 26% on S. Under 40 cm⁻¹ the fit can be off by tens of cm⁻¹, and can hide a weak instability. A mode can be low because its atoms are heavy, so these shares needn't show which atom is held most loosely.", "A separate calculation of its harmonic spectrum, by frozen waves, found no imaginary mode at its own wavevectors.", "The remaining notes are on the crystal's structure and ground state.", "The magnetic order is undecided, since the lowest states are too close to rank with confidence.", "The V ions lie on a symmetry axis and, by a rough count from the net moment, may have their d level partly filled, and no run started from a Jahn–Teller distortion that alternates from ion to ion. So r²SCAN+rVV10 could have missed a gap that needs such a distortion, or an order of the orbitals or charges.", "Calculated moments can open a gap as narrow as this crystal's in one that is really a metal, as r²SCAN's do in TaSe₂, though a real gap may also be wider."]}, "run_times": {"this_property": ["Drawing of randomly displaced supercells: 1 s on 4 vCPUs (AMD EPYC).", "r²SCAN+rVV10 single point, 128 runs (spin-polarised): from 11 s (18 atoms, 48 k-points) to 78 s (30 atoms, 72 k-points) on 16 vCPUs (AMD EPYC), summing to 65 min.", "phono3py and FourPhonon, phonon Boltzmann transport with three-phonon scattering and randomly sampled four-phonon processes, after a fit of force constants to given forces (6 atoms, 2,205 three-phonon q-points): 3.8 min on 16 vCPUs (AMD EPYC).", "Together these used 18 vCPU-hours."]}}